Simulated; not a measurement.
{"formula": "C16H14Cl3N3O", "space_group": "P-1", "property": "band gap", "method": {"name": "HSE06, without phonons or spin–orbit coupling, but for the values that name the coupling", "program": "dft", "known_error": ""}, "notes": ["Coordinates of k are in the reciprocal axes of the conventional cell."], "structure": {"cell": {"a": 7.569, "b": 9.478, "c": 10.832, "alpha": 89.54, "beta": 87.98, "gamma": 90.09}, "sites": [["C", "2i", 0.0316, 0.2609, 0.0746], ["C", "2i", 0.0177, 0.5547, 0.2989], ["C", "2i", 0.0407, 0.7967, 0.5408], ["C", "2i", 0.0337, 0.3164, 0.3942], ["C", "2i", 0.0548, 0.0957, 0.7838], ["C", "2i", 0.0407, 0.0186, 0.1563], ["C", "2i", 0.0649, 0.5639, 0.6368], ["C", "2i", 0.0512, 0.8537, 0.8639], ["C", "2i", 0.2045, 0.2491, 0.0333], ["C", "2i", 0.2177, 0.7896, 0.5045], ["C", "2i", 0.2313, 0.0745, 0.7442], ["C", "2i", 0.2189, 0.0107, 0.1136], ["C", "2i", 0.2441, 0.5622, 0.5984], ["C", "2i", 0.2983, 0.1237, 0.0532], ["C", "2i", 0.3099, 0.9468, 0.766], ["C", "2i", 0.3205, 0.6725, 0.5314], ["H", "2i", 0.0401, 0.1137, 0.4823], ["H", "2i", 0.044, 0.6435, 0.9392], ["H", "2i", 0.1537, 0.7604, 0.2046], ["H", "2i", 0.1543, 0.5446, 0.2648], ["H", "2i", 0.2689, 0.3358, 0.9837], ["H", "2i", 0.3071, 0.1594, 0.7014], ["H", "2i", 0.288, 0.7457, 0.8416], ["H", "2i", 0.2944, 0.9149, 0.1279], ["H", "2i", 0.3223, 0.4712, 0.6232], ["H", "2i", 0.3903, 0.6112, 0.9845], ["H", "2i", 0.4344, 0.1172, 0.019], ["H", "2i", 0.4464, 0.9263, 0.7387], ["H", "2i", 0.4577, 0.6692, 0.5002], ["H", "2i", 0.4352, 0.52, 0.8663], ["O", "2i", 0.3593, 0.5957, 0.8986], ["N", "2i", 0.0238, 0.7782, 0.2318], ["N", "2i", 0.0679, 0.3287, 0.7123], ["N", "2i", 0.224, 0.841, 0.8239], ["Cl", "2i", 0.2574, 0.3068, 0.3547], ["Cl", "2i", 0.3116, 0.9314, 0.4248], ["Cl", "2i", 0.4242, 0.6715, 0.1728]], "relaxed_in": "r²SCAN+rVV10", "starting_structure": "a measured one from the Crystallography Open Database"}, "values": {"band_gap_eV": 2.91, "gap_type": "indirect, but nearly direct", "valence_top_at": "zone-boundary point k = (0, 0, 0.5)", "conduction_bottom_at": "zone-boundary point k = (0.5, 0, 0)", "least_direct_gap_eV": 2.93, "least_direct_gap_at": "zone-boundary point k = (0, 0, 0.5)", "band_gap_with_spin_orbit_eV": 2.91}, "ground_state": {"method": "r²SCAN+rVV10", "program": "dft", "energy_above_hull_meV_per_atom": 288, "band_gap_eV": 2.27, "magnetic_order": "none"}, "notes_on_the_results": {"notes": ["Spin–orbit coupling doesn't change the gap in r²SCAN on this structure, and so is taken not to change HSE06's."]}, "run_times": {"this_property": ["HSE06 single point with band energies (74 atoms, 12 k-points, bands at 9 k-points): 53 s on 32 vCPUs (Intel Xeon).", "r²SCAN single point, 2 runs (74 atoms): 7 s (12 k-points) and 21 s (48 k-points) on 16 vCPUs (AMD EPYC).", "r²SCAN single point with band energies, 3 runs (74 atoms, 12 k-points): from 14 s (bands at 30 k-points) to 43 s (bands at 60 k-points) on 16 vCPUs, summing to 88 s.", "r²SCAN+SOC single point with band energies (74 atoms, 12 k-points, with a search for the band edges over many further k-points): 28 s on 16 vCPUs (AMD EPYC).", "Together these used 67 vCPU-minutes.", "Of these, the runs added for a study of the band edges with spin–orbit coupling (methods run: r²SCAN, r²SCAN+SOC) used 38 vCPU-minutes.", "A calculation may also rest on runs that weren't added for it."]}}